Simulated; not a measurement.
{"series": "AlN with 4 X on cation sites and 4 Si on cation sites, in a cell of 48 formula units, as a film at +1% strain", "what_changes": "the element X", "about": "These values are gathered from the members' own records, and the series may have further members that aren't given here. A pair of members is compared in the methods that have both. The methods disagree on it if two put it in opposite orders, each by more than any stated margin, and it's otherwise too close to tell if one is within that margin. Signs are counted likewise. A percentage is null where the mean size is within the margin. Agreement between methods doesn't show that they're right.", "quantities": [{"quantity": "the wurtzite phase's gap, in eV", "methods_and_checks": ["DFT, from structures that the learned potential PET-MAD proposed. Each semilocal functional has its own relaxations, and any other method is a single point on those of r²SCAN+rVV10. A film is a bulk cell, strained from its own composition's stress-free wurtzite phase. The gap counts a defect's level. The nearest checks against measurements follow. The HSE06 gap, against AlScN, AlBN, AlYN and ZnMgO films: 12% off on 13 values (mark 10%); the changes are 39% off; 7 of 8 go the right way. This missed our marks."], "members": [{"member": "Mg", "r²SCAN+rVV10": 4.02, "r²SCAN": 4.02, "PBEsol": 3.31, "LDA": 3.56, "HSE06": 4.79}, {"member": "Ca", "r²SCAN+rVV10": 3.51, "r²SCAN": 3.52, "PBEsol": 2.88, "LDA": 3.11, "HSE06": 4.3}, {"member": "Zn", "r²SCAN+rVV10": 3.7, "r²SCAN": 3.71, "PBEsol": 3.06, "LDA": 3.3, "HSE06": 4.54}], "agreement": {"margin": 0.03, "all methods": {"on_each_member's_sign": {"agree": 3, "disagree": 0}, "on_each_pair's_order": {"agree": 3, "disagree": 0}}, "r²SCAN against r²SCAN+rVV10": {"on_each_member's_sign": {"agree": 3, "disagree": 0}, "on_each_pair's_order": {"agree": 3, "disagree": 0}, "mean_difference": 0.00667, "mean_absolute_difference_as_percent_of_the_mean_size": 0.2, "mean_absolute_difference_in_changes_between_members_as_percent_of_their_mean_size": 2.0}, "PBEsol against r²SCAN+rVV10": {"on_each_member's_sign": {"agree": 3, "disagree": 0}, "on_each_pair's_order": {"agree": 3, "disagree": 0}, "mean_difference": -0.66, "mean_absolute_difference_as_percent_of_the_mean_size": 17.6, "mean_absolute_difference_in_changes_between_members_as_percent_of_their_mean_size": 15.7}, "LDA against r²SCAN+rVV10": {"on_each_member's_sign": {"agree": 3, "disagree": 0}, "on_each_pair's_order": {"agree": 3, "disagree": 0}, "mean_difference": -0.42, "mean_absolute_difference_as_percent_of_the_mean_size": 11.2, "mean_absolute_difference_in_changes_between_members_as_percent_of_their_mean_size": 11.8}, "HSE06 against r²SCAN+rVV10": {"on_each_member's_sign": {"agree": 3, "disagree": 0}, "on_each_pair's_order": {"agree": 3, "disagree": 0}, "mean_difference": 0.8, "mean_absolute_difference_as_percent_of_the_mean_size": 21.4, "mean_absolute_difference_in_changes_between_members_as_percent_of_their_mean_size": 13.7}}}, {"quantity": "the barrier to uniform reversal by the layered hexagonal structure, in meV per formula unit", "methods_and_checks": ["DFT, from structures that the learned potential PET-MAD proposed. Each semilocal functional has its own relaxations, and any other method is a single point on those of r²SCAN+rVV10. A film is a bulk cell, strained from its own composition's stress-free wurtzite phase. A barrier is its top over the starting state, so it leaves out the larger climb from any lower structure on the way. Barriers have no measured values. The nearest checks against measurements follow, for r²SCAN+rVV10. The steepest slope of a uniform reversal's energy against its polarisation, in stress-free cells, against alloy films' coercive fields: 4.0 times as large on 9 values (mark 50%). This missed our marks. In clamped AlScN it's 6 times. Films switch by nuclei and moving walls. That slope's relative changes, against those of coercive fields: the changes are 39% off; 12 of 14 go the right way. This met our marks."], "members": [{"member": "Mg", "r²SCAN+rVV10": 346.3, "r²SCAN": 353.6, "PBEsol": 310.1, "LDA": 312.2, "HSE06": 344.1}, {"member": "Ca", "r²SCAN+rVV10": 391.7, "r²SCAN": 398.2, "PBEsol": 345.5, "LDA": 348.9, "HSE06": 389.1}, {"member": "Zn", "r²SCAN+rVV10": 383.6, "r²SCAN": 389.4, "PBEsol": 345.0, "LDA": 351.1, "HSE06": 382.6}], "agreement": {"margin": 2.0, "all methods": {"on_each_member's_sign": {"agree": 3, "disagree": 0}, "on_each_pair's_order": {"agree": 2, "disagree": 1}}, "r²SCAN against r²SCAN+rVV10": {"on_each_member's_sign": {"agree": 3, "disagree": 0}, "on_each_pair's_order": {"agree": 3, "disagree": 0}, "mean_difference": 6.53, "mean_absolute_difference_as_percent_of_the_mean_size": 1.7, "mean_absolute_difference_in_changes_between_members_as_percent_of_their_mean_size": 3.3}, "PBEsol against r²SCAN+rVV10": {"on_each_member's_sign": {"agree": 3, "disagree": 0}, "on_each_pair's_order": {"agree": 2, "disagree": 0, "too_close_to_tell": 1}, "mean_difference": -40.3, "mean_absolute_difference_as_percent_of_the_mean_size": 10.8, "mean_absolute_difference_in_changes_between_members_as_percent_of_their_mean_size": 22.0}, "LDA against r²SCAN+rVV10": {"on_each_member's_sign": {"agree": 3, "disagree": 0}, "on_each_pair's_order": {"agree": 2, "disagree": 1}, "mean_difference": -36.5, "mean_absolute_difference_as_percent_of_the_mean_size": 9.8, "mean_absolute_difference_in_changes_between_members_as_percent_of_their_mean_size": 22.7}, "HSE06 against r²SCAN+rVV10": {"on_each_member's_sign": {"agree": 3, "disagree": 0}, "on_each_pair's_order": {"agree": 3, "disagree": 0}, "mean_difference": -1.93, "mean_absolute_difference_as_percent_of_the_mean_size": 0.5, "mean_absolute_difference_in_changes_between_members_as_percent_of_their_mean_size": 3.5}}}, {"quantity": "the barrier on the lowest free path found, in meV per formula unit", "methods_and_checks": ["DFT, from structures that the learned potential PET-MAD proposed. Each semilocal functional has its own relaxations, and any other method is a single point on those of r²SCAN+rVV10. A film is a bulk cell, strained from its own composition's stress-free wurtzite phase. A barrier is its top over the starting state, so it leaves out the larger climb from any lower structure on the way. On a free path the rows of atoms needn't reverse in step, so its barrier depends on the cell's size. The main method is r²SCAN+rVV10. The other methods have only the saddle that is highest in the main one. Barriers have no measured values. The nearest checks against measurements follow, for r²SCAN+rVV10. The steepest slope of a uniform reversal's energy against its polarisation, in stress-free cells, against alloy films' coercive fields: 4.0 times as large on 9 values (mark 50%). This missed our marks. In clamped AlScN it's 6 times. Films switch by nuclei and moving walls. That slope's relative changes, against those of coercive fields: the changes are 39% off; 12 of 14 go the right way. This met our marks."], "members": [{"member": "Mg", "r²SCAN+rVV10": 83.3, "r²SCAN": 80.0, "PBEsol": 81.2, "LDA": 84.1, "HSE06": 80.5}, {"member": "Ca", "r²SCAN+rVV10": 77.4, "r²SCAN": 74.7, "PBEsol": 73.5, "LDA": 76.3, "HSE06": 74.4}, {"member": "Zn", "r²SCAN+rVV10": 86.1, "r²SCAN": 82.3, "PBEsol": 83.6, "LDA": 87.2, "HSE06": 82.4}], "agreement": {"margin": 2.0, "all methods": {"on_each_member's_sign": {"agree": 3, "disagree": 0}, "on_each_pair's_order": {"agree": 2, "disagree": 0, "too_close_to_tell": 1}}, "r²SCAN against r²SCAN+rVV10": {"on_each_member's_sign": {"agree": 3, "disagree": 0}, "on_each_pair's_order": {"agree": 3, "disagree": 0}, "mean_difference": -3.27, "mean_absolute_difference_as_percent_of_the_mean_size": 4.0, "mean_absolute_difference_in_changes_between_members_as_percent_of_their_mean_size": 12.6}, "PBEsol against r²SCAN+rVV10": {"on_each_member's_sign": {"agree": 3, "disagree": 0}, "on_each_pair's_order": {"agree": 3, "disagree": 0}, "mean_difference": -2.83, "mean_absolute_difference_as_percent_of_the_mean_size": 3.4, "mean_absolute_difference_in_changes_between_members_as_percent_of_their_mean_size": 20.7}, "LDA against r²SCAN+rVV10": {"on_each_member's_sign": {"agree": 3, "disagree": 0}, "on_each_pair's_order": {"agree": 3, "disagree": 0}, "mean_difference": 0.267, "mean_absolute_difference_as_percent_of_the_mean_size": 1.2, "mean_absolute_difference_in_changes_between_members_as_percent_of_their_mean_size": 25.3}, "HSE06 against r²SCAN+rVV10": {"on_each_member's_sign": {"agree": 3, "disagree": 0}, "on_each_pair's_order": {"agree": 2, "disagree": 0, "too_close_to_tell": 1}, "mean_difference": -3.17, "mean_absolute_difference_as_percent_of_the_mean_size": 3.8, "mean_absolute_difference_in_changes_between_members_as_percent_of_their_mean_size": 10.3}}}, {"quantity": "the polarisation that reverses by the layered hexagonal structure, in μC/cm²", "methods_and_checks": ["DFT, from structures that the learned potential PET-MAD proposed. Each semilocal functional has its own relaxations, and any other method is a single point on those of r²SCAN+rVV10. A film is a bulk cell, strained from its own composition's stress-free wurtzite phase. The nearest checks against measurements follow, for r²SCAN+rVV10. The polarisation, against the remanent one of AlScN, AlBN, AlYN, AlGdN, GaScN and ZnMgO films: 7% off on 15 values (mark 10%); the changes are 37% off; 6 of 6 go the right way. This met our marks."], "members": [{"member": "Mg", "r²SCAN+rVV10": 130.4, "r²SCAN": 130.3, "PBEsol": 129.1, "LDA": 131.1}, {"member": "Ca", "r²SCAN+rVV10": 128.1, "r²SCAN": 128.0, "PBEsol": 126.8, "LDA": 128.8}, {"member": "Zn", "r²SCAN+rVV10": 131.9, "r²SCAN": 131.7, "PBEsol": 130.7, "LDA": 132.8}], "agreement": {"margin": 0.3, "all methods": {"on_each_member's_sign": {"agree": 3, "disagree": 0}, "on_each_pair's_order": {"agree": 3, "disagree": 0}}, "r²SCAN against r²SCAN+rVV10": {"on_each_member's_sign": {"agree": 3, "disagree": 0}, "on_each_pair's_order": {"agree": 3, "disagree": 0}, "mean_difference": -0.133, "mean_absolute_difference_as_percent_of_the_mean_size": 0.1, "mean_absolute_difference_in_changes_between_members_as_percent_of_their_mean_size": 2.6}, "PBEsol against r²SCAN+rVV10": {"on_each_member's_sign": {"agree": 3, "disagree": 0}, "on_each_pair's_order": {"agree": 3, "disagree": 0}, "mean_difference": -1.27, "mean_absolute_difference_as_percent_of_the_mean_size": 1.0, "mean_absolute_difference_in_changes_between_members_as_percent_of_their_mean_size": 2.6}, "LDA against r²SCAN+rVV10": {"on_each_member's_sign": {"agree": 3, "disagree": 0}, "on_each_pair's_order": {"agree": 3, "disagree": 0}, "mean_difference": 0.767, "mean_absolute_difference_as_percent_of_the_mean_size": 0.6, "mean_absolute_difference_in_changes_between_members_as_percent_of_their_mean_size": 5.3}}}]}